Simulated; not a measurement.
{"formula": "W2Ir9Pt", "space_group": "P4/mmm", "property": "orbital make-up of the electronic states", "method": {"name": "r²SCAN, with Löwdin's projections of the states", "program": "our DFT code", "known_error": "In our tests on 61 crystals, our DFT code and VASP agreed within 0.05 eV on a centre and 1 point on a share nine times in ten, but another choice of orbitals often changes a share by 10 to 60% of itself, and typically moves a centre by 0.1 eV, or by 0.3 for an early metal's d and 0.7 for a metal's p."}, "notes": ["Our DFT code projects the states on free atoms' orbitals, made orthogonal by Löwdin's method, and our own script averages over energy, so counts and shares are approximate.", "A shell's centre is the mean energy of the middle 80% of its filled states, over all its element's atoms, and its marks are the means around their 10% and 90% points. Its count includes its share of the bonds, so a formally empty shell has one too.", "Energies are from the Fermi level, and states are counted down to −12 eV, or −17 for W 5d. A shell may have gaps between its marks, so its centre is a mean and needn't be a level. Weight in a distant band can pull a mark far out, and the centre too.", "Densities of states are of both spins, and are converged to about 5%, except beside narrow peaks and in dips. Those at the Fermi level are averaged over about 0.1 eV, so beside a steep edge they take in its tail.", "The rest of the states lies in shells that aren't named, such as most elements' outer s, or in no orbital, as between the atoms. Most metals' empty p shells aren't projected on, so their neighbours' counts and shares take in part of that weight.", "These states are calculated without spin–orbit coupling, which would split Ir 5d, Pt 5d and W 5d."], "structure": {"cell": {"a": 3.874, "c": 11.596}, "sites": [["W", "2g", 0, 0, 0.3279], ["Ir", "1c", 0.5, 0.5, 0], ["Ir", "2e", 0, 0.5, 0.5], ["Ir", "2h", 0.5, 0.5, 0.3352], ["Ir", "4i", 0, 0.5, 0.1731], ["Pt", "1a", 0, 0, 0]], "relaxed_in": "r²SCAN", "starting_structure": "a calculated one from the Alexandria database"}, "values": {"filled_shells": {"W 5d": {"electrons_per_atom": 4.8, "centre_eV": -4.06, "lower_mark_eV": -7.1, "upper_mark_eV": -1.1}, "Ir 5d": {"electrons_per_atom": 7.8, "centre_eV": -3.82, "lower_mark_eV": -6.7, "upper_mark_eV": -1.0}, "Pt 5d": {"electrons_per_atom": 8.9, "centre_eV": -3.79, "lower_mark_eV": -6.6, "upper_mark_eV": -0.8}}, "states_at_the_fermi_level_per_eV_per_atom": 0.56, "mean_states_per_eV_per_atom_in_ranges_from_the_fermi_level": {"−1.5 to 0 eV": 0.83, "−0.3 to 0 eV": 0.62, "0 to 0.3 eV": 0.55, "0 to 1.5 eV": 0.78}, "shares_at_the_fermi_level_percent": {"Ir 5d": 73, "Pt 5d": 10, "W 5d": 9, "the rest": 8}, "states_at_the_fermi_level_per_eV_per_atom_of_its_element": {"W 5d": 0.3, "Ir 5d": 0.55, "Pt 5d": 0.69}}, "ground_state": {"method": "r²SCAN", "program": "our DFT code", "energy_above_hull_meV_per_atom": 20, "magnetic_order": "none"}, "notes_on_the_results": {"notes": ["Within 1.5 eV of the Fermi level the density of states, per eV and atom and averaged over about 0.1 eV, is highest (1.08) at +1.30 eV. Within 1.5 eV of the Fermi level it is lowest (0.54) at +0.10 eV."]}, "run_times": {"this_property": ["Our DFT code, r²SCAN single point with density of states (12 atoms, 243 k-points, 1,734-point k-mesh for the density of states): 12 s on 16 vCPUs (AMD EPYC)."]}}